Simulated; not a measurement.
{"formula": "Co2Sn3", "space_group": "C2/c", "property": "relaxed structure and formation energy", "method": {"name": "r²SCAN", "program": "dft", "known_error": "On magnetic metals in our tests, it missed measured formation enthalpies by 0.08 eV per atom and volumes by 2% on average. Its competing phases and elements may have used one too. Put on one zero, their energies agreed within 0.13 meV per atom in nine of ten, but about one magnetic run in fifty ended in another state."}, "notes": ["A learned potential took the relaxation's first steps, and DFT finished it. No distortion of lower symmetry was looked for, except any that an order of spins or orbitals brings, so the crystal may be unstable against one.", "The values with spin–orbit coupling rest on a further run, with no atom moved and the spins started along c. All the others leave it out.", "The hull is built from a list of measured and predicted phases of these elements, in the same method. Most of those were relaxed by a learned potential and then loosely by DFT, which in a few left the potential's cell as it was.", "In our tests the cohesive energies of 22 transition metals missed by 0.4 eV per atom on average, and a compound carries its elements' errors in proportion.", "The states at the Fermi level are averaged over about 0.1 eV.", "A label such as Sn1 counts that element's sites, in the structure's order.", "The formation energy is relative to ferromagnetic fcc Co (lower in r²SCAN than its usual form) and grey Sn.", "Our list of phases has no other structure of this formula, so none was compared.", "r²SCAN puts the magnetic metals Cr, Fe and Co too low in energy beside many of their compounds, so one that has been made can seem unstable, most of all where that element is among its competing phases. In our tests, the formation energies of CoSb, Co₂P, Zr₂Co, HfCo₂, FeGe, FeSi and Cr₃Si lay about 0.1 to 0.2 eV per atom above measured ones, but those of Pt's alloys with Cr or Fe (CrPt₃, FePt, FePt₃ and Fe₃Pt) lay about as far below. r²SCAN puts grey tin, the reference for Sn, about 0.1 eV per atom too far below white tin, the metal (against the real difference in Mehl et al., arXiv:2010.07168). So a metal's formation energy can be about 0.1 eV too high for each Sn atom, as our fit to measured intermetallics also finds, with a wide scatter. That changes its energy above the hull only where elemental Sn is a competing phase.", "r²SCAN can give a metal moments that are too large, or that the real one lacks, and can choose the wrong order."], "values": {"formation_energy_eV_per_atom": 0.138, "energy_above_hull_meV_per_atom": 138, "cohesive_energy_eV_per_atom": 3.71, "band_gap_eV": 0.0, "states_at_fermi_level_per_eV_per_atom": 0.33, "unenhanced_sommerfeld_coefficient_mJ_per_K2_per_mol_of_atoms": 0.78, "density_g_per_cm3": 8.29, "volume_Å3_per_atom": 18.98, "magnetic_order": "antiferromagnetic", "kind_of_order_is_decided_in_this_method": true, "net_moment_μB_per_formula_unit": 0.0, "formation_energy_with_spin_orbit_eV_per_atom": 0.139, "band_gap_with_spin_orbit_eV": 0.0, "states_at_fermi_level_with_spin_orbit_per_eV_per_atom": 0.34, "dimensions_of_bonding": 3, "is_polar": false, "nearest_neighbours_Å": {"Co–Sn": 2.5}, "neighbours": {"Co": "6 Sn at 2.50 to 2.62 Å and 1 Co at 2.85 Å", "Sn1": "4 Co (2 at 2.50 and 2 at 2.55 Å)", "Sn2": "4 Co at 2.53 to 2.62 Å and 1 Sn at 3.19 Å"}, "lowest_mixture_of_other_formulas": [{"formula": "Sn", "share_of_atoms": 0.6}, {"formula": "Co", "share_of_atoms": 0.4}], "energy_above_that_mixture_meV_per_atom": 138}, "structure": {"cell": {"a": 11.416, "b": 5.625, "c": 7.057, "beta": 123.09}, "sites": [["Co", "8f", 0.0679, 0.2378, 0.4893], ["Sn", "4e", 0, 0.614, 0.25], ["Sn", "8f", 0.1842, 0.095, 0.2754]], "relaxed_in": "r²SCAN", "before_relaxation": {"source": "a calculated one from the Alexandria database", "space_group": "C2/c", "cell": {"a": 11.482, "b": 5.693, "c": 7.03, "beta": 122.91}, "sites": [["Co", "8f", 0.0668, 0.2308, 0.4864], ["Sn", "4e", 0, 0.6112, 0.25], ["Sn", "8f", 0.1868, 0.098, 0.2739]]}}, "notes_on_the_results": {"notes": ["The relaxed crystal is itself among the listed phases, one from Alexandria."]}, "run_times": {"relaxation_and_ground_state": ["The learned potential PET-OMat, first guess at the structure, which DFT may not use (10 atoms): 9 s on 4 vCPUs (Intel Xeon).", "r²SCAN single point, 2 runs (10 atoms): 13 s (180 k-points, light settings) and 18 s (48 k-points, spin-polarised) on 4 vCPUs (AMD EPYC).", "r²SCAN single point, 13 runs (spin-polarised): from 10 s (10 atoms, 180 k-points, light settings) to 42 s (20 atoms, 120 k-points, light settings) on 16 vCPUs (AMD EPYC), summing to 4.5 min.", "r²SCAN relaxation, 3 runs (spin-polarised): from 21 s (10 atoms, 192 k-points, 5 steps) to 36 s (10 atoms, 192 k-points, 6 steps) on 16 vCPUs (AMD EPYC), summing to 84 s.", "r²SCAN single point, with its SCF unconverged (20 atoms, 120 k-points, spin-polarised, light settings): 9.7 min on 16 vCPUs (AMD EPYC).", "r²SCAN single point (20 atoms, 120 k-points, spin-polarised, light settings): 8.5 min on 32 vCPUs (AMD EPYC).", "r²SCAN single point (10 atoms, 180 k-points, spin-polarised, light settings): 70 s on 16 vCPUs (AMD EPYC).", "r²SCAN single point with band energies (20 atoms, 240 k-points, bands at 198 k-points, spin-polarised): 95 s on 16 vCPUs (AMD EPYC).", "r²SCAN single point with density of states (20 atoms, 48 k-points, 384-point k-mesh for the density of states, spin-polarised): 46 s on 16 vCPUs (AMD EPYC).", "r²SCAN+SOC single point with density of states (20 atoms, 48 k-points, 384-point k-mesh for the density of states): 20 min on 16 vCPUs (AMD EPYC).", "Together these used 15 vCPU-hours."]}}